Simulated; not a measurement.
{"formula": "HfMn6Ge6", "space_group": "P6/mmm", "property": "phonon spectrum", "method": {"name": "harmonic phonons by finite displacements in r²SCAN", "program": "The DFT code for the forces and phonopy 4.13 for the interpolation, with our own scripts for the force constants and sums", "known_error": "In our tests on crystals that r²SCAN makes magnetic metals, the highest optical frequency at Γ, without any longitudinal shift, was typically 4% from the measured one and at worst 19% (12 crystals), but it gave a stable ferromagnet (hcp Co) a large imaginary mode in two programs."}, "notes": ["The force constants are from frozen waves at 8 distinct wavevectors, on a superlattice that is at least 16 Å across.", "The k-mesh stands for a supercell 41 Å across, and not the 48 or more that we aim at in a metal, to keep within our limits on one calculation's memory and time.", "The electrons are smeared by 0.15 eV, which weakens any anomaly that comes from the Fermi surface.", "The sums over the modes are given whether or not the crystal survives to each temperature, and leave out anharmonicity, thermal expansion, the electrons' part and the spins' part.", "The k-points can move a metal's low modes far: in our tests a denser mesh raised one by half in one metal, and made a large imaginary one real in another.", "An instability that the Fermi surface causes between the calculated wavevectors could be missed, as could a weak one to a uniform strain.", "The Debye temperature is that of a Debye spectrum with the same mean frequency, and can lie far from the usual one, which rests on the sound waves.", "The dispersion's lines are in the reciprocal axes of the conventional cell, and run from Γ up to the wave that doubles the primitive cell. A point with * is interpolated, which is least sure for the lowest branches, and can make a real mode imaginary.", "The values leave out spin–orbit coupling.", "The remaining notes are on the crystal's structure and ground state.", "r²SCAN can give a metal moments that are too large, or that the real one lacks, and can choose the wrong order."], "values": {"has_imaginary_modes": false, "highest_frequency_cm-1": 359, "optical_frequencies_at_gamma_cm-1": [87, 87, 104, 122, 122, 127, 127, 144, 144, 168, 168, 170, 170, 186, 186, 196, 197, 197, 199, 200, 208, 215, 221, 228, 228, 240, 246, 288, 288, 291, 291, 294, 294, 318, 335, 359], "frequencies_at_zone_boundary_cm-1": {"A": [60, 60, 61, 61, 93, 117, 117, 130, 130, 131, 131, 132, 146, 149, 149, 169, 169, 180, 189, 189, 192, 196, 196, 200, 220, 224, 237, 263, 263, 265, 265, 288, 291, 291, 294, 294, 307, 346, 348], "M": [82, 86, 104, 108, 118, 121, 130, 133, 140, 141, 148, 153, 155, 156, 158, 160, 170, 172, 182, 187, 203, 204, 207, 220, 231, 234, 234, 234, 256, 257, 267, 270, 286, 288, 292, 292, 311, 334, 342], "L": [83, 95, 103, 112, 120, 121, 130, 131, 137, 140, 142, 146, 149, 156, 158, 162, 167, 171, 176, 183, 200, 203, 215, 224, 232, 232, 239, 258, 262, 263, 264, 266, 267, 271, 273, 298, 316, 335, 343]}, "dispersion_cm-1": {"(ζ, 0, 0)": {"ζ = 0": [0, 0, 0, 87, 87, 104, 122, 122, 127, 127, 144, 144, 168, 168, 170, 170, 186, 186, 196, 197, 197, 199, 200, 208, 215, 221, 228, 228, 240, 246, 288, 288, 291, 291, 294, 294, 318, 335, 359], "ζ = 1/4": [56, 63, 91, 92, 105, 107, 127, 130, 130, 140, 144, 145, 155, 156, 175, 177, 179, 186, 190, 192, 202, 205, 207, 208, 212, 220, 228, 229, 250, 267, 278, 279, 285, 287, 292, 297, 315, 331, 349], "ζ = 1/2": [82, 86, 104, 108, 118, 121, 130, 133, 140, 141, 148, 153, 155, 156, 158, 160, 170, 172, 182, 187, 203, 204, 207, 220, 231, 234, 234, 234, 256, 257, 267, 270, 286, 288, 292, 292, 311, 334, 342]}, "(ζ, ζ, 0)": {"ζ = 0": [0, 0, 0, 87, 87, 104, 122, 122, 127, 127, 144, 144, 168, 168, 170, 170, 186, 186, 196, 197, 197, 199, 200, 208, 215, 221, 228, 228, 240, 246, 288, 288, 291, 291, 294, 294, 318, 335, 359], "ζ = 1/3*": [84, 93, 93, 115, 126, 126, 130, 136, 136, 146, 147, 147, 148, 148, 173, 173, 175, 187, 187, 190, 201, 201, 207, 219, 219, 223, 237, 241, 242, 250, 264, 264, 285, 295, 295, 315, 315, 326, 326], "ζ = 1/2": [82, 86, 104, 108, 118, 121, 130, 133, 140, 141, 148, 153, 155, 156, 158, 160, 170, 172, 182, 187, 203, 204, 207, 220, 231, 234, 234, 234, 256, 257, 267, 270, 286, 288, 292, 292, 311, 334, 342]}, "(0, 0, ζ)": {"ζ = 0": [0, 0, 0, 87, 87, 104, 122, 122, 127, 127, 144, 144, 168, 168, 170, 170, 186, 186, 196, 197, 197, 199, 200, 208, 215, 221, 228, 228, 240, 246, 288, 288, 291, 291, 294, 294, 318, 335, 359], "ζ = 1/4*": [32, 32, 62, 80, 80, 111, 119, 119, 127, 127, 147, 147, 150, 150, 170, 170, 179, 187, 187, 194, 195, 197, 197, 200, 212, 230, 234, 242, 242, 270, 281, 281, 291, 291, 294, 294, 315, 339, 356], "ζ = 1/2": [60, 60, 61, 61, 93, 117, 117, 130, 130, 131, 131, 132, 146, 149, 149, 169, 169, 180, 189, 189, 192, 196, 196, 200, 220, 224, 237, 263, 263, 265, 265, 288, 291, 291, 294, 294, 307, 346, 348]}}, "density_of_states": {"bin_width_cm-1": 20, "percent_of_modes": [0, 0, 1, 2, 6, 4, 10, 13, 9, 8, 9, 7, 4, 10, 7, 3, 3, 2]}, "mean_frequency_cm-1": 198, "mean_frequency_by_element_cm-1": {"Hf": 107, "Mn": 237, "Ge": 174}, "debye_temperature_of_the_mean_frequency_K": 379, "widest_gap_cm-1": 0, "zero_point_energy_meV_per_atom": 36.8, "vibrational_free_energy_meV_per_atom": {"50 K": 37, "100 K": 34, "200 K": 19, "298 K": -6, "600 K": -126, "1000 K": -343}, "vibrational_entropy_J_per_K_mol_atoms": {"50 K": 1.8, "100 K": 8.0, "200 K": 20.2, "298 K": 29.0, "600 K": 45.7, "1000 K": 58.3}, "isochoric_heat_capacity_J_per_K_mol_atoms": {"50 K": 4.8, "100 K": 13.6, "200 K": 20.9, "298 K": 22.9, "600 K": 24.4, "1000 K": 24.8}, "isochoric_specific_heat_at_298_K_J_per_g_K": 0.316, "mean_on_site_force_constant_N_per_m": {"Hf": 137, "Mn": 195, "Ge": 143}, "rms_displacement_along_one_axis_at_298_K_Å": {"Hf": 0.069, "Mn": 0.061, "Ge": 0.07}, "rms_displacement_along_one_axis_at_0_K_Å": {"Hf": 0.031, "Mn": 0.038, "Ge": 0.039}, "rms_displacement_by_axis_at_298_K_Å": {"Hf": {"c": 0.068, "perpendicular to c": 0.07}, "Mn": {"c": 0.063, "perpendicular to c": 0.06}, "Ge": {"c": 0.06, "perpendicular to c": 0.075}}}, "structure": {"cell": {"a": 5.092, "c": 8.13}, "sites": [["Hf", "1a", 0, 0, 0], ["Mn", "6i", 0.5, 0, 0.2492], ["Ge", "2c", "1/3", "2/3", 0], ["Ge", "2d", "1/3", "2/3", 0.5], ["Ge", "2e", 0, 0, 0.3387]], "relaxed_in": "r²SCAN", "starting_structure": "a calculated one from the Materials Project"}, "ground_state": {"method": "r²SCAN", "program": "dft", "energy_above_hull_meV_per_atom": 6, "magnetic_order": "antiferromagnetic"}, "notes_on_the_results": {"notes": ["The zone's boundary is listed only where a wave doubles the cell. The softest mode there has 56% of its kinetic energy on Hf, 28% on Ge and 15% on Mn, and moves the atoms mostly perpendicular to c. Hf moves furthest.", "The spectrum has no gap wider than 6 cm⁻¹.", "The forces are those of its calculated antiferromagnetic order at 0 K."]}, "run_times": {"this_property": ["r²SCAN single point, 29 runs (spin-polarised): from 36 s (26 atoms, 192 k-points) to 14 min (52 atoms, 96 k-points) on 16 vCPUs, summing to 2.8 h.", "r²SCAN single point, 24 runs (104 atoms, 48 k-points, spin-polarised): 6.0 to 17 min each on 32 vCPUs, summing to 5.3 h.", "phonopy, phonon spectrum and thermal properties from given force constants (13 atoms): 3 s on 4 vCPUs (AMD EPYC).", "phonopy, phonon density of states from given force constants (13 atoms): 2 s on 4 vCPUs (Intel Xeon).", "phonopy, phonon dispersion from given force constants (13 atoms): 1 s on 4 vCPUs (AMD EPYC).", "Together these used 216 vCPU-hours."]}}